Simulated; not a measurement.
{"formula": "Zr3FeGe2", "space_group": "Pnma", "property": "electric field gradients and quadrupole couplings", "method": {"name": "r²SCAN", "program": "dft", "known_error": "In our tests on 74 crystals, none a known magnet or with a U, 83 quadrupole couplings lay typically 10% from the measured ones, but small ones can be far off, and in four salts with nearly degenerate d orbitals Fe's Mössbauer splittings were mostly 1.6 to 3 times too large."}, "notes": ["The gradients are for atoms at rest. Vzz is the tensor's principal value of largest size. A coupling is the size of eQVzz/h, for the isotope's tabulated quadrupole moment Q (Stone, IAEA, INDC(NDS)-0833, 2021). A site's number counts its element's sites in the structure's order.", "The gradients are those of the magnetic state, whose order, uneven filling of the orbitals or slight distortion can give a site a gradient or an asymmetry that the structure's symmetry forbids. Where it makes a site's atoms differ, the largest is given. An NQR line leaves out the hyperfine field of that order, which would split it.", "The remaining notes are on the crystal's structure and ground state.", "r²SCAN puts the magnetic metals Cr, Fe and Co too low in energy beside many of their compounds, so one that has been made can seem unstable, most of all where that element is among its competing phases.", "r²SCAN can give a metal moments that are too large, or that the real one lacks, and can choose the wrong order."], "caution": "Some of these results are doubtful; see the notes after them.", "structure": {"cell": {"a": 10.821, "b": 3.963, "c": 10.397}, "sites": [["Zr", "4c", 0.048, 0.25, 0.1268], ["Zr", "4c", 0.2175, 0.25, 0.8048], ["Zr", "4c", 0.3726, 0.25, 0.0679], ["Fe", "4c", 0.1328, 0.25, 0.3668], ["Ge", "4c", 0.3119, 0.25, 0.5106], ["Ge", "4c", 0.4852, 0.25, 0.816]], "relaxed_in": "r²SCAN", "starting_structure": "a guess, made by putting other elements into a known structure and scaling its cell"}, "values": {"sites": {"Zr1": {"Vzz_1e21_V_per_m2": -3.86, "asymmetry": 0.34, "isotope": "91Zr", "quadrupole_coupling_size_MHz": 16.4, "highest_NQR_line_MHz": 4.82}, "Zr2": {"Vzz_1e21_V_per_m2": 6.78, "asymmetry": 0.5, "isotope": "91Zr", "quadrupole_coupling_size_MHz": 28.9, "highest_NQR_line_MHz": 8.29}, "Zr3": {"Vzz_1e21_V_per_m2": -4.04, "asymmetry": 0.08, "isotope": "91Zr", "quadrupole_coupling_size_MHz": 17.2, "highest_NQR_line_MHz": 5.15}, "Fe": {"Vzz_1e21_V_per_m2": 4.06, "asymmetry": 0.32}, "Ge1": {"Vzz_1e21_V_per_m2": 4.81, "asymmetry": 0.05, "Vzz_axis": "at 75° to its shortest bond (to Fe)", "isotope": "73Ge", "quadrupole_coupling_size_MHz": 22.8, "highest_NQR_line_MHz": 3.8}, "Ge2": {"Vzz_1e21_V_per_m2": 4.37, "asymmetry": 0.42, "Vzz_axis": "at 89° to its shortest bond (to Fe)", "isotope": "73Ge", "quadrupole_coupling_size_MHz": 20.7, "highest_NQR_line_MHz": 3.41}}}, "ground_state": {"method": "r²SCAN", "program": "dft", "energy_above_hull_meV_per_atom": 104, "magnetic_order": "antiferromagnetic"}, "notes_on_the_results": {"notes": ["By Löwdin's projections, Ge1's p orbital along the axis of Vzz holds 1.10 electrons, and the two across it 1.11 each on average; Ge2's p orbital along the axis of Vzz holds 1.08 electrons, and the two across it 1.12 each on average. These counts move charge from anions to cations, so they compare only between sites with like neighbours, and to about 0.03 electron. In our tests an imbalance of under 0.2 electron followed the gradient poorly.", "At Zr1, Zr2, Zr3 and Fe, a coarser mesh of k-points may change the gradient by up to a quarter, or by 0.04 × 10²¹ V/m² where it is small."]}, "run_times": {"this_property": ["r²SCAN single point with electric field gradients, 2 runs (24 atoms, spin-polarised): 7.1 min (216 k-points) and 14 min (384 k-points) on 16 vCPUs (Intel Xeon).", "r²SCAN single point (24 atoms, 216 k-points, spin-polarised): 7.3 min on 16 vCPUs (Intel Xeon).", "Together these used 7.6 vCPU-hours."]}}